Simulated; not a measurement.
{"formula": "Zr2TiRu3", "space_group": "P4/mmm", "property": "relaxed structure and formation energy", "method": {"name": "r²SCAN", "program": "dft", "known_error": "On alloys and other crystals with few anions or none in our tests, it missed measured formation enthalpies by 0.05 eV per atom and volumes by 1.5% on average. Its competing phases and elements may have used any of our builds. Put on one zero, their energies agreed within 0.13 meV per atom in nine of ten, but about one magnetic run in fifty ended in another state."}, "notes": ["A learned potential took the relaxation's first steps, and DFT finished it. No distortion of lower symmetry was looked for, except any that an order of spins or orbitals brings, so the crystal may be unstable against one.", "The hull is built from a list of measured and predicted phases of these elements, in the same method. Most of those were relaxed by a learned potential and then loosely by DFT, which in a few left the potential's cell as it was.", "In our tests the cohesive energies of 22 transition metals missed by 0.4 eV per atom on average, and a compound carries its elements' errors in proportion.", "The states at the Fermi level are averaged over about 0.1 eV.", "A label such as Ru1 counts that element's sites, in the structure's order.", "The formation energy is relative to ω-Zr (lower in r²SCAN than its usual form), ω-Ti (lower in r²SCAN than its usual form) and hcp Ru.", "Our list of phases has no other structure of this formula, so none was compared."], "structure": {"cell": {"a": 3.196, "c": 9.605}, "sites": [["Zr", "2g", 0, 0, 0.3282], ["Ti", "1a", 0, 0, 0], ["Ru", "1d", 0.5, 0.5, 0.5], ["Ru", "2h", 0.5, 0.5, 0.1554]], "relaxed_in": "r²SCAN", "before_relaxation": {"source": "a calculated one from the Alexandria database", "space_group": "P4/mmm", "cell": {"a": 3.204, "c": 9.71}, "sites": [["Zr", "2g", 0, 0, 0.328], ["Ti", "1a", 0, 0, 0], ["Ru", "1d", 0.5, 0.5, 0.5], ["Ru", "2h", 0.5, 0.5, 0.1544]]}}, "values": {"formation_energy_eV_per_atom": -0.722, "energy_above_hull_meV_per_atom": 37, "cohesive_energy_eV_per_atom": 6.55, "band_gap_eV": 0.0, "states_at_fermi_level_per_eV_per_atom": 0.24, "unenhanced_sommerfeld_coefficient_mJ_per_K2_per_mol_of_atoms": 0.57, "density_g_per_cm3": 9.03, "volume_Å3_per_atom": 16.36, "magnetic_order": "none", "dimensions_of_bonding": 3, "is_polar": false, "nearest_neighbours_Å": {"Ti–Ru": 2.71, "Zr–Ru": 2.8}, "neighbours": {"Zr": "8 Ru at 2.80 Å, 1 Ti at 3.15 Å and 5 Zr (4 at 3.20 and 1 at 3.30 Å)", "Ti": "8 Ru at 2.71 Å, 2 Zr at 3.15 Å and 4 Ti at 3.20 Å", "Ru1": "8 Zr at 2.80 Å and 4 Ru at 3.20 Å", "Ru2": "4 Ti at 2.71 Å, 4 Zr at 2.80 Å and 5 Ru (1 at 2.99 and 4 at 3.20 Å)"}, "lowest_mixture_of_other_formulas": [{"formula": "ZrRu", "space_group": "Pm-3m", "share_of_atoms": 0.667, "formation_energy_eV_per_atom": -0.72, "structure_is_from": "the Materials Project"}, {"formula": "TiRu", "space_group": "Pm-3m", "share_of_atoms": 0.333, "formation_energy_eV_per_atom": -0.839, "structure_is_from": "the Materials Project"}], "energy_above_that_mixture_meV_per_atom": 37}, "notes_on_the_results": {"notes": ["No lower state came from starting with parallel or opposed spins.", "Its electrons could fill whole bands, but these overlap the next by at least 1.40 eV."]}, "run_times": {"relaxation_and_ground_state": ["The learned potential PET-MAD, first guess at the structure, which DFT may not use (6 atoms): 11 s on 4 vCPUs (AMD EPYC).", "r²SCAN single point, 12 runs: from 6 s (6 atoms, 400 k-points, light settings) to 32 s (12 atoms, 200 k-points, spin-polarised, light settings) on 4 vCPUs (AMD EPYC), summing to 2.7 min.", "r²SCAN relaxation (6 atoms, 384 k-points, 5 steps): 14 s on 4 vCPUs (AMD EPYC).", "r²SCAN relaxation (6 atoms, 968 k-points, 4 steps): 8 s on 16 vCPUs (AMD EPYC).", "r²SCAN single point with band energies (6 atoms, 432 k-points, bands at 234 k-points): 20 s on 4 vCPUs (AMD EPYC).", "Together these used 16 vCPU-minutes."]}}